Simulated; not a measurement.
{"formula": "Li2TiGeO5", "space_group": "P4/nmm", "property": "relaxed structure and ground state", "method": {"name": "r²SCAN+D4", "program": "dft", "in_general": "The crystal is relaxed with density functional theory in a plane-wave PAW code, using r²SCAN+D4, with spin. That is r²SCAN, a meta-GGA functional, with the D4 correction for dispersion forces. DFT starts from a learned potential's guess (PET-MAD or PET-OMat) where that lies near the starting structure, and from the starting structure too where the guess goes far. A few collinear magnetic orders are tried wherever a moment survives, and the relaxation keeps the starting symmetry unless such an order lowers it. All this is at 0 K, for perfectly ordered crystals, without zero-point energy, spin–orbit coupling or a Hubbard U. D4 adds an attraction between pairs of atoms, whose strength goes by their elements, their numbers of neighbours and their estimated charges, and a term for triples. For many elements the pairs' strength can change abruptly with the number of neighbours, which put steps of up to 40 meV per atom in the energies of their measured crystals as we scaled the cells. Such steps turned up with Be, Na, Mg, K, Ca, Cr, Mn, Fe, Co, Ni, Rb, Sr, Tc, Ru, Pd, In, Sn, Cs, Ba, Eu, Re, Os, Tl and Pb, though seldom with some of them. Smaller ones, of up to about 7 meV per atom, also turned up with some of the other elements, most often Mo and W."}, "values": {"volume_Å3_per_atom": 10.64, "density_g_per_cm3": 3.72, "formation_energy_eV_per_atom": -2.569, "band_gap_eV": 4.13, "least_direct_gap_eV": 4.37, "magnetic_order": "none"}, "structure": {"origin_choice": 2, "cell": {"a": 6.595, "c": 4.403}, "sites": [["Li", "4d", 0, 0, 0], ["Ti", "2c", 0.25, 0.25, 0.39], ["Ge", "2b", 0.75, 0.25, 0.5], ["O", "2c", 0.25, 0.25, 0.7767], ["O", "8i", 0.25, 0.5366, 0.265]], "relaxed_in": "r²SCAN+D4", "starting_structure": "a calculated one from the Materials Project", "before_relaxation": {"space_group": "P4/nmm", "origin_choice": 2, "cell": {"a": 6.659, "c": 4.553}, "sites": [["Li", "4d", 0, 0, 0], ["Ti", "2c", 0.25, 0.25, 0.3956], ["Ge", "2b", 0.75, 0.25, 0.5], ["O", "2c", 0.25, 0.25, 0.7726], ["O", "8i", 0.25, 0.5364, 0.2685]]}}, "notes_on_the_results": {"notes": ["Relaxed Li₂TiGeO₅: space group P4/nmm, 18 atoms in the primitive cell, 10.64 Å³ per atom, 3.72 g/cm³", "Neighbours: Li has 6 O (4 at 2.03 and 2 at 2.53 Å). Ti has 5 O (1 at 1.70 and 4 at 1.97 Å) [TiO₅ square pyramid]. Ge has 4 O at 1.75 Å [GeO₄ tetrahedron]. O1 has 1 Ti at 1.70 Å and 4 Li at 2.53 Å. O2 has 1 Ge at 1.75 Å, 1 Ti at 1.97 Å and 2 Li at 2.03 Å. The shortest Li–Ti distance is 2.90 Å, Li–Ge 3.21 Å, Li–Li 3.30 Å and Ti–Ge 3.33 Å.", "Formation energy: −2.569 eV per atom, from bcc Li (space group Im-3m), ω-Ti (space group P6/mmm; r²SCAN+D4 puts this form 18 meV per atom lower than hcp Ti), Ge (space group Fd-3m) and O₂ molecules.", "Magnetism: no moments survive from a start with parallel spins.", "Band gap (r²SCAN+D4): 4.13 eV, indirect, from Γ to M. The least direct gap is 4.37 eV, at Γ."]}, "run_times": {"this_calculation": ["r²SCAN+D4 single point, 2 runs (18 atoms): 13 s (192 k-points) and 16 s (48 k-points, spin-polarised) on 4 vCPUs (Intel Xeon).", "r²SCAN+D4 relaxation (18 atoms, 48 k-points, 6 steps): 12 s on 4 vCPUs (Intel Xeon).", "r²SCAN+D4 single point with band energies, 3 runs (18 atoms, 48 k-points): from 9 s (bands at 12 k-points) to 16 s (bands at 60 k-points) on 4 vCPUs (Intel Xeon), summing to 37 s.", "Together these used 5.2 vCPU-minutes."]}}